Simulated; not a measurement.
{"formula": "MgCd2S3", "space_group": "Imm2", "property": "elastic stiffness", "method": {"name": "r²SCAN, from the stresses under strains of about 1% with the atoms relaxed, at 0 K", "program": "dft", "known_error": "In our tests of r²SCAN on semiconductors and insulators without moments, the bulk modulus was typically 6% from the measured one (167 crystals), and the shear modulus 4%, mostly too high (57)."}, "notes": ["The constants are the independent ones, in Voigt's notation, with x along a and y in the plane of a and b.", "The first three moduli are a polycrystal's, as Hill's means of Reuss's and Voigt's bounds, and they give the sound speeds and the Debye temperature. The hydrostatic bulk modulus is a single crystal's, in the limit of zero pressure. The minimum conductivity is Cahill's estimate of what vibrations alone would carry in the same solid fully disordered, at high temperature, and isn't the crystal's.", "An elastically stable crystal can still have unstable vibrations.", "The remaining notes are on the crystal's structure and ground state.", "The gap in r²SCAN is typically 20 to 30% too narrow, by our tests."], "values": {"bulk_modulus_GPa": 60.1, "shear_modulus_GPa": 18.3, "young_modulus_GPa": 49.9, "poisson_ratio": 0.36, "elastically_stable": true, "elastic_constants_GPa": {"C11": 91.1, "C12": 36.2, "C13": 53.6, "C22": 91.0, "C23": 53.2, "C33": 72.8, "C44": 27.5, "C55": 27.5, "C66": 10.1}, "density_g_per_cm3": 3.91, "hydrostatic_bulk_modulus_GPa": 60.1, "bulk_modulus_bounds_GPa": [60.1, 60.1], "shear_modulus_bounds_GPa": [16.1, 20.5], "universal_anisotropy_index": 1.3, "bulk_over_shear_modulus": 3.28, "young_moduli_along_x_y_z_GPa": [51.5, 52.0, 28.0], "linear_compressibilities_along_x_y_z_per_TPa": [5.42, 5.47, 5.74], "longitudinal_sound_speed_km_per_s": 4.65, "transverse_sound_speed_km_per_s": 2.16, "mean_sound_speed_km_per_s": 2.44, "debye_temperature_K": 250, "minimum_lattice_thermal_conductivity_W_per_m_K": 0.59}, "structure": {"cell": {"a": 4.107, "b": 12.308, "c": 5.796}, "sites": [["Mg", "2a", 0, 0, 0], ["Cd", "4d", 0, 0.3347, 0.0031], ["S", "2b", 0, 0.5, 0.2676], ["S", "4d", 0, 0.162, 0.2444]], "relaxed_in": "r²SCAN", "starting_structure": "a calculated one from the Alexandria database"}, "ground_state": {"method": "r²SCAN", "program": "dft", "energy_above_hull_meV_per_atom": 12, "magnetic_order": "none"}, "run_times": {"this_property": ["r²SCAN relaxation in a fixed cell for the elastic constants, 6 runs (6 atoms, 135 k-points): from 15 s (3 steps) to 25 s (4 steps) on 4 vCPUs (AMD EPYC), summing to 2.0 min."]}}